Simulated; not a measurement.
{"formula": "Ca2LaRuO6", "space_group": "Pc", "property": "lattice thermal conductivity", "of": {"temperature_K": 600}, "method": {"name": "the phonons' Boltzmann equation with three-phonon, four-phonon and isotope scattering but none by spins, and wave-like tunnelling between branches, on forces from r²SCAN", "program": "The DFT code, phono3py 4.13 and FourPhonon 1.3, with our own scripts for the force constants", "known_error": "In our test of r²SCAN near 300 K on 7 crystals with such strongly damped phonons, it was typically a factor of 1.4 from the measured value, and mostly too low. None of those was a metal or a magnet, or held hydrogen."}, "notes": ["The crystal is taken as perfectly ordered, and any mixing of its elements on one kind of site, as in a solid solution, would usually lower the conductivity, and greatly if their masses differ widely.", "The conductivity is a mean over directions, for the perfect lattice as it is at 0 K, whether or not that survives to this temperature.", "The force constants were fitted to the forces in 70 randomly displaced supercells, with Born charges found by perturbation theory with PBEsol+U, on the crystal as relaxed in that, with a U of 3.5 eV on Ru.", "The forces are those of the antiferromagnetic state that was calculated, at 0 K. Heat that the spins carry is left out, and so is their scattering of phonons. That scattering would lower the lattice's part, above all where the spins are disordered. In our test at 300 K, MnF₂, MnO and MnTe, and NiO and Fe₂O₃ with a U, came out at 0.7 to 1.4 times their measured conductivities, but Cr₂O₃ at 3.4 times.", "The strongest bonds set the cubic forces' share, which says little of a loosely held atom.", "The carriers' medians are weighted by the heat that each mode carries, and that of the free path needn't be the product of the other two. These medians follow whichever modes still carry the heat, so more scattering can raise them.", "Branches are counted from the lowest at each wavevector.", "The phonons' mesh has 315 wavevectors, and a listed mode's share of the heat is that of all its equivalent wavevectors together. The modes nearest Γ also stand for the longer waves that the mesh misses, so their shares, and those of the lowest frequencies, depend on the mesh. The four-phonon rates are sampled at random, so the lifetime and share of a mode that is scattered mostly that way can be far off.", "Tunnelling between branches is in the conductivity, and is left out of the shares of the heat and of the medians.", "The heat capacity and the diffusivity too are the vibrations' alone.", "Wavevectors q are in the reciprocal axes of the conventional cell.", "The remaining notes are on the crystal's structure and ground state.", "r²SCAN can choose the wrong magnetic order, or give one to a crystal that really has none."], "caution": "Some of these results are doubtful; see the notes after them.", "structure": {"cell": {"a": 5.603, "b": 5.854, "c": 9.805, "beta": 124.66}, "sites": [["Ca", "2a", 0, 0.1905, 0], ["Ca", "2a", 0.2649, 0.2467, 0.7475], ["La", "2a", 0.5256, 0.305, 0.4938], ["Ru", "2a", 0.7631, 0.2497, 0.2453], ["O", "2a", 0.0978, 0.2018, 0.4751], ["O", "2a", 0.423, 0.2932, 0.0181], ["O", "2a", 0.5323, 0.0679, 0.2967], ["O", "2a", 0.6549, 0.4703, 0.8099], ["O", "2a", 0.8767, 0.0264, 0.6816], ["O", "2a", 0.9968, 0.4298, 0.1947]], "relaxed_in": "r²SCAN", "starting_structure": "a calculated one from the Materials Project"}, "values": {"conductivity_W_per_m_K": 1.4, "conductivity_by_axis_W_per_m_K": {"a": 1.4, "b": 1.4, "c": 1.4}, "isotopically_pure_conductivity_W_per_m_K": 1.4, "conductivity_in_100_nm_grains_W_per_m_K": 1.3, "conductivity_by_axis_within_one_100_nm_grain_W_per_m_K": {"a": 1.3, "b": 1.3, "c": 1.3}, "frequency_below_which_heat_is_carried_in_100_nm_grains_cm-1": {"50%": 53, "90%": 289}, "percent_of_heat_by_the_lowest_three_branches_in_100_nm_grains": 75, "lattice_thermal_diffusivity_mm2_per_s": 0.47, "isochoric_heat_capacity_MJ_per_m3_K": 2.95, "heat_carriers": {"median_free_path_nm": 12, "median_speed_km_per_s": 3.2, "median_lifetime_ps": 3.5, "percent_of_heat_capacity_that_carries_half_the_heat": 0.28}, "frequency_below_which_heat_is_carried_cm-1": {"50%": 51, "90%": 264}, "percent_of_heat_by_frequency_cm-1": {"0 to 50": 46, "50 to 100": 36, "100 to 150": 3, "150 to 200": 4, "200 to 250": 2, "250 to 300": 3, "300 to 350": 2, "350 to 400": 1, "over 400": 4}, "percent_of_heat_by_branch": {"1": 24, "2": 30, "3": 24, "4": 1, "5": 1, "6": 1, "7 to 60": 18}, "modes_that_carry_the_most_heat": [{"branch": 3, "at": "q = (1/9, 0, −1/5)", "equivalent_wavevectors": 2, "frequency_cm-1": 48, "speed_km_per_s": 6.1, "lifetime_ps": 5.1, "percent_of_heat": 4.3}, {"branch": 1, "at": "q = (0, 1/7, 0)", "equivalent_wavevectors": 2, "frequency_cm-1": 28, "speed_km_per_s": 3.4, "lifetime_ps": 14, "percent_of_heat": 4.2}, {"branch": 3, "at": "q = (0, 0, 1/5)", "equivalent_wavevectors": 2, "frequency_cm-1": 53, "speed_km_per_s": 5.9, "lifetime_ps": 4.4, "percent_of_heat": 3.6}, {"branch": 2, "at": "q = (1/9, 0, −1/5)", "equivalent_wavevectors": 2, "frequency_cm-1": 27, "speed_km_per_s": 3.4, "lifetime_ps": 13, "percent_of_heat": 3.4}, {"branch": 3, "at": "q = (0, 1/7, 0)", "equivalent_wavevectors": 2, "frequency_cm-1": 51, "speed_km_per_s": 5.8, "lifetime_ps": 3.6, "percent_of_heat": 3.3}, {"branch": 3, "at": "q = (1/9, 0, 0)", "equivalent_wavevectors": 2, "frequency_cm-1": 49, "speed_km_per_s": 5.8, "lifetime_ps": 3.9, "percent_of_heat": 3.1}, {"branch": 2, "at": "q = (0, 1/7, 0)", "equivalent_wavevectors": 2, "frequency_cm-1": 31, "speed_km_per_s": 3.7, "lifetime_ps": 8.3, "percent_of_heat": 3.1}, {"branch": 3, "at": "q = (1/9, 1/7, −1/5)", "equivalent_wavevectors": 4, "frequency_cm-1": 69, "speed_km_per_s": 5.4, "lifetime_ps": 2.4, "percent_of_heat": 3.0}], "heat_capacity_weighted_anharmonic_linewidth_percent_of_frequency": 7.3, "cubic_forces_at_classical_thermal_displacements_percent_of_harmonic": 22, "four_phonon_percent_of_heat_carrying_phonons_scattering": 22, "tunnelling_percent_of_conductivity": 47}, "ground_state": {"method": "r²SCAN", "program": "dft", "energy_above_hull_meV_per_atom": 0, "magnetic_order": "antiferromagnetic"}, "notes_on_the_results": {"notes": ["The conductivity would be 17% higher without four-phonon scattering, and unchanged in the relaxation-time approximation.", "Our own correction for the longest sound waves, which phono3py's mesh samples poorly, gives 12% of the conductivity.", "The grains' walls are taken to scatter every phonon. The conductivity in grains includes 0.65 W/(m K) of tunnelling, which was calculated again with the walls' scattering added to the modes' widths. The values by axis within one grain include tunnelling.", "Tunnelling isn't calculated again for the mean values without four-phonon scattering and with one isotope of each element, but is held at 0.65 W/(m K).", "By the fitted force constants, the lowest optical mode at Γ is 86 cm⁻¹, with 53% of its kinetic energy on La, 20% on Ru and 17% on O; and the lowest mode of the waves that double the cell, at q = (0, 0, 1/2), is 60 cm⁻¹, moving the atoms mostly along a, with 41% of its kinetic energy on La, 24% on O, 17% on Ru and 17% on Ca. A mode can be low because its atoms are heavy, so these shares needn't show which atom is held most loosely.", "At 600 K its phonons are strongly damped. Heat then also shifts their frequencies, which is left out, and can change the value by a third or more.", "A separate calculation of its harmonic spectrum, by frozen waves, found no imaginary mode at its own wavevectors.", "The remaining notes are on the crystal's structure and ground state.", "Without a U, the gap in r²SCAN of a compound with moments on an open d shell can be several times too narrow.", "The ground state leaves out spin–orbit coupling, which is strong on Ru, and can change or remove the moments, and with them the order and any gap."]}, "run_times": {"this_property": ["Drawing of randomly displaced supercells: 5 s on 4 vCPUs (Intel Xeon).", "r²SCAN single point, 11 runs (spin-polarised): from 5 s (160 atoms, 4 k-points) to 6 s (200 atoms, 4 k-points) on one H100 GPU, summing to 58 s.", "r²SCAN single point, 49 runs (spin-polarised): from 44 s (160 atoms, 4 k-points) to 6.2 min (200 atoms, 12 k-points) on 16 vCPUs, summing to 90 min.", "r²SCAN single point, 14 runs (spin-polarised): from 77 s (160 atoms, 2 k-points) to 4.5 min (120 atoms, 4 k-points) on 4 vCPUs, summing to 41 min.", "PBEsol+U single point (40 atoms, 16 k-points, spin-polarised): 10 s on 16 vCPUs (AMD EPYC).", "PBEsol+U single point (40 atoms, 75 k-points, spin-polarised): 5 s on one H100 GPU.", "PBEsol+U relaxation (40 atoms, 16 k-points, spin-polarised, 5 steps): 46 s on 4 vCPUs (Intel Xeon 6975P-C).", "PBEsol+U single point with band energies, 2 runs (40 atoms, 75 k-points, spin-polarised): 1.9 min (bands at 36 k-points) and 2.5 min (bands at 69 k-points) on 16 vCPUs (AMD EPYC).", "PBEsol+U single point with band energies (40 atoms, 75 k-points, bands at 10 k-points, spin-polarised): 5 s on one H100 GPU.", "PBEsol+U DFPT permittivity and Born charges with their ground state (40 atoms, 32 k-points, 32-point k-mesh for the field's response in a reduced basis, spin-polarised): 17 min on 16 vCPUs (AMD EPYC).", "phono3py and FourPhonon, phonon Boltzmann transport with three-phonon scattering and randomly sampled four-phonon processes, after a fit of force constants to given forces (20 atoms, 315 three-phonon q-points): 12 min on 16 vCPUs (AMD EPYC).", "Together these used 36 vCPU-hours and 67 s of an H100."]}}